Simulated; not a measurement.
{"formula": "AuIrS2", "space_group": "C2/c", "property": "electric field gradients and quadrupole couplings", "method": {"name": "r²SCAN", "program": "dft", "known_error": "These runs use's own PAW data, which differ from the ground state's."}, "notes": ["The gradients are for atoms at rest. Vzz is the tensor's principal value of largest size. A coupling is the size of eQVzz/h, for the isotope's tabulated quadrupole moment Q (Stone, IAEA, INDC(NDS)-0833, 2021).", "Spin–orbit coupling is left out, which can move the gradients at and beside Au and Ir. In our tests it moved some heavy elements' by next to nothing, and Bi's in Bi₂Se₃ by over half."], "values": {"sites": {"Au": {"Vzz_1e21_V_per_m2": -38.1, "asymmetry": 0.2, "Vzz_axis": "towards a neighbouring S", "isotope": "197Au", "quadrupole_coupling_size_MHz": 504, "highest_NQR_line_MHz": 254}, "Ir": {"Vzz_1e21_V_per_m2": 20.7, "asymmetry": 0.74, "isotope": "191Ir", "quadrupole_coupling_size_MHz": 409, "highest_NQR_line_MHz": 222}, "S": {"Vzz_1e21_V_per_m2": 3.56, "asymmetry": 0.63, "isotope": "33S", "quadrupole_coupling_size_MHz": 5.97, "highest_NQR_line_MHz": 3.17}}}, "structure": {"cell": {"a": 14.02, "b": 3.579, "c": 6.227, "beta": 107.12}, "sites": [["Au", "4a", 0, 0, 0], ["Ir", "4c", 0.25, 0.25, 0], ["S", "8f", 0.1629, 0.2378, 0.611]], "relaxed_in": "r²SCAN", "starting_structure": "a calculated one from the Alexandria database"}, "ground_state": {"method": "r²SCAN", "program": "dft", "energy_above_hull_meV_per_atom": 80, "magnetic_order": "none"}, "notes_on_the_results": {"notes": ["By Löwdin's projections in the DFT code, Au's d orbitals hold 9.68 electrons, and dxy + dx²−y² − (dxz + dyz)/2 − dz² is +0.24, with z along the axis of Vzz. These counts move charge from anions to cations, so they compare only between sites with like neighbours, and to about 0.03 electron. A positive imbalance makes Vzz more positive, but uneven p orbitals, which aren't counted, often outweigh it.", "The gradient at Au is less sure than the known error says. Those of linear gold(I) were 11 to 38% too small, and those of square-planar gold(III) up to 1.9 mm/s off, most of all where the measured one is near zero.", "The gradient at Ir is less sure than the known error says.", "The remaining notes are on the crystal's structure and ground state.", "The crystal lies 80 meV per atom above another structure of this formula, one from OQMD in space group R-3m.", "At its size, the gap in r²SCAN is typically 20 to 40% too narrow, by our tests, and can be under half the real one."]}, "run_times": {"this_property": ["r²SCAN single point with electric field gradients (8 atoms, 288 k-points): 34 s on 4 vCPUs (Intel Xeon).", "r²SCAN single point (8 atoms, 288 k-points): 31 s on 4 vCPUs (Intel Xeon).", "Together these used 4.3 vCPU-minutes."]}}